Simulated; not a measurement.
{"formula": "YAgCr2O8", "space_group": "I-4", "property": "effective masses", "method": {"name": "r²SCAN without spin–orbit coupling or phonons, as the bare bands' conductivity masses, averaged over each edge's carriers at 300 K", "program": "The DFT code and BoltzTraP2 26.3.1", "known_error": "We have no test on bands as narrow as its holes', whose masses depend strongly on the functional, and whose real carriers often hop as small polarons, while in our tests the electrons' masses of 12 semiconductors were 8% off HSE06's."}, "notes": ["A carrier's mass is the harmonic mean over directions.", "The distance to the next band is the least at one k-point, among the states within 0.1 eV of the edge.", "Values are capped at 50 mₑ. A heavier mass is only rough, and the interpolation's noise can make it far too light.", "Coordinates of k are in the reciprocal axes of the conventional cell.", "The remaining notes are on the crystal's structure and ground state.", "The gap in r²SCAN is typically 20 to 30% too narrow, by our tests."], "values": {"electron_mass_mₑ": 1.7, "electron_masses_by_direction_mₑ": {"in the ab plane": 1.3, "along c": 5.4}, "electron_density_of_states_mass_mₑ": 2.7, "effective_density_of_conduction_states_at_300_K_per_cm3": 1.1e+20, "conduction_bottom_at": "near k = (0, 0, 0.22)", "distance_to_the_next_conduction_band_eV": 0.32, "hole_mass_mₑ": 6.9, "hole_masses_by_direction_mₑ": {"in the ab plane": 4.8, "along c": "over 50"}, "hole_density_of_states_mass_mₑ": 16, "effective_density_of_valence_states_at_300_K_per_cm3": 1.5e+21, "valence_top_at": "zone-boundary point k = (0.5, 0, 0.5)", "distance_to_the_next_valence_band_eV": 0.07}, "structure": {"cell": {"a": 5.024, "c": 11.407}, "sites": [["Ag", "2a", 0, 0, 0], ["Y", "2c", 0, 0.5, 0.25], ["Cr", "2b", 0, 0, 0.5], ["Cr", "2d", 0, 0.5, 0.75], ["O", "8g", 0.12, 0.2427, 0.4178], ["O", "8g", 0.1363, 0.7453, 0.8254]], "relaxed_in": "r²SCAN", "starting_structure": "a calculated one, made by putting other elements into a structure from the Materials Project or the Crystallography Open Database and relaxing it with the learned potential PET-OMat"}, "ground_state": {"method": "r²SCAN", "program": "dft", "energy_above_hull_meV_per_atom": 7, "magnetic_order": "none"}, "notes_on_the_results": {"notes": ["Holes, whose edge lies at the zone-boundary point k = (0.5, 0, 0.5): 4.83 mₑ in the ab plane and 56 along c, with a harmonic mean of 6.95. Their density-of-states mass, with all bands and valleys, is 15.5 mₑ. At the edge's own wavevector, the next band lies 0.26 eV lower. Among the states within 0.1 eV of the edge, that vertical distance falls to about 0.07 eV."]}, "run_times": {"this_property": ["r²SCAN single point with band energies, 3 runs (12 atoms, 75 k-points): from 9 s (bands at 1 k-point) to 22 s (bands at 108 k-points) on 4 vCPUs (AMD EPYC), summing to 50 s.", "r²SCAN single point with band energies, 3 runs (12 atoms, 75 k-points): from 13 s to 19 s (both of those: bands at 320 k-points) on 16 vCPUs (AMD EPYC), summing to 47 s.", "BoltzTraP2, band interpolation and Boltzmann transport (12 atoms, 6 bands, 433 irreducible k-points): 8 s on 4 vCPUs (Intel Xeon).", "Together these used 16 vCPU-minutes."]}}